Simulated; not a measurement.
{"formula": "Co3CrS4", "space_group": "Cm", "property": "altermagnetism and spin splitting", "method": {"name": "r²SCAN", "program": "dft", "known_error": "Its classing of a given order agreed with a second analysis for all 137 antiferromagnets in our tests, so it is as sure as the calculated order and structure."}, "notes": ["The remaining notes are on the crystal's structure and ground state.", "r²SCAN's large moments can open a gap in a chalcogenide or pnictide of Fe, Co or Ni that is really a metal, as FeSe is, though a real gap may also be over twice as wide.", "r²SCAN can choose the wrong magnetic order, or give one to a crystal that really has none."], "structure": {"cell": {"a": 7.319, "b": 7.462, "c": 5.323, "beta": 90.78}, "sites": [["Co", "2a", 0, 0, 0], ["Co", "4b", 0.2469, 0.2471, 0.5063], ["Cr", "2a", 0.9945, 0, 0.499], ["S", "2a", 0.2426, 0, 0.7489], ["S", "2a", 0.7521, 0, 0.7435], ["S", "4b", 0.4944, 0.2557, 0.2617]], "relaxed_in": "r²SCAN", "starting_structure": "a calculated one from the Alexandria database"}, "values": {"is_altermagnet": false, "largest_spin_moment_within_a_sphere_μB": 1.96}, "ground_state": {"method": "r²SCAN", "program": "dft", "energy_above_hull_meV_per_atom": null, "magnetic_order": "antiferromagnetic"}, "notes_on_the_results": {"notes": ["In the calculated order, spins are opposed in all of the Co2–Cr pairs at 2.61 Å and in half of the Co1–Cr pairs at 2.66 Å. An element's sites are numbered as they come in the structure. The real crystal's pattern can be another.", "It isn't an altermagnet, since a translation takes one spin's atoms to the other's, which makes the two spins' bands the same at every k-point. None of the orders that were searched is one.", "The remaining notes are on the crystal's structure and ground state.", "The crystal's structure is within 0.1 Å of space group R3m.", "The crystal's relaxation began in space group P-43m with 8 atoms in the primitive cell, and didn't keep that symmetry.", "The d electrons can settle in several states here, and a plain start needn't reach the lowest. So after a first relaxation and search of the magnetic orders, the DFT code searched for it, on coarse settings and with no symmetry imposed. The r²SCAN structure and order were then found again, starting from that search's orbitals. A lower state may still exist, as in a larger cell. Each search of the orbitals was also tried with a negligible U, of 10⁻⁶ eV, which can change where it ends. The crystal isn't compared with competing phases, since their orbitals weren't searched in that way."]}}